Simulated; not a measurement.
{"film": "amorphous Ga–Zn oxide (Ga:Zn = 2:1)", "defect": "an oxygen vacancy", "method": "Plane-wave PAW DFT in VASP 6.6.1, with the potentials In_d, Ga_d_GW, Zn, O and H, at 450 eV, in a periodic amorphous cell of about 72 metal atoms, made self-consistent at the one k-point (¼, ¼, ¼). Each run begins with a rough one in PBEsol, which in a charged cell gives a BRMIX warning, as it starts from neutral atoms. Every run is a single point at a structure that r²SCAN relaxed in our DFT code, in a cell that a learned potential had quenched. A defect's structure is a minimum from a search about one site. It needn't be the lowest there, nor its charge the stable one. The cell has one defect for about 100 O, and a uniform background cancels any charge. Its O are matched to the perfect film's by the least movement, which also names any vacant site, and a distance from the defect is from the nearest of that site and its H. r²SCAN and LAK are meta-GGAs, and HSE06 is a screened hybrid. A quadrupole coupling, as NMR sees it, is C_Q = eQV_zz/h, where V_zz is the largest principal value in size of the electric field gradient at the nucleus, with the atoms at rest and no spin. η is that tensor's asymmetry, from 0 to 1, and near 1 the sign of C_Q means little. Q is 2.85783 for ²H, −25.58 for ¹⁷O, 772 for ¹¹⁵In, 107 for ⁷¹Ga and 122 for ⁶⁷Zn, in mb (Pyykkö, Mol. Phys. 116, 1328, 2018), the last good to 8%. The cores are frozen, so their polarisation is left out. The atoms described are any H, any hydroxyl's O, the nearest metal to any H on metal and, where electrons are trapped, the nearby metal or pair of metals whose spheres gain most s electrons in r²SCAN. Beside an H, those must also match the metals that hold the electrons in our DFT code. If that leaves no O or no metal, the most changed one is added, which is that within 4 Å whose 1s level the defect moves most, up or down. In, Ga and Zn count as bonded to O within 2.65, 2.35 and 2.5 Å, and to H within 2.45, 2.2 and 2.25, and H to O within 1.3.", "film's_making": "The film is modelled by 8 cubic, periodic and stoichiometric cells of 168 atoms, with no surface and no hydrogen of their own. A learned potential cooled each from a melt, at 10 K/ps from 1,900 to 700 K, at no pressure. r²SCAN relaxed the cells to zero pressure, though a cube keeps a shear stress of about 1 GPa, and aged them: it put a vacancy (neutral, and +2) or a proton at each O, or a hydride beside each metal atom, relaxed, undid that and relaxed again, and kept any form that was over 0.04 eV lower with no O–O or metal–metal bond. A wider search can still find lower ones. A sputtered or ALD film isn't made so, and its structure may differ.", "known_errors": "Against PySCF's r²SCAN with all electrons in 11 small molecules, the gradients at In, Ga and Zn were on average 10 to 12% too small with the usual potentials, and 2 to 4% with semicore ones, which free the next s and p shells. With either they were about 4% too small at O, and 3% too large at H. In four cells of amorphous InGaZnO₄, semicore potentials raised In's by 10%, Ga's by 9% and Zn's by 4%. No value here is corrected for that. In five defects' cells with the usual potentials, a cutoff of 600 eV or four k-points moved an element's in r²SCAN by under 1% on average. No larger cell was tried, and no second code has repeated a film.", "lab_check": "Against seven measured couplings of Zn, Ga and O in crystalline oxides and hydroxides, r²SCAN's median miss was 20%, which misses our bar of 15%, LAK's 20% and HSE06's 18%. r²SCAN's were 20 to 26% too small at three Ga, 43% at the one Zn, and up to 17% too large at three O. With semicore potentials, which we tried afterwards, its median miss was 18%. We found none at In or H, or in a film.", "series": "Quadrupole couplings: oxygen vacancies in amorphous Ga–Zn oxide (Ga:Zn = 2:1)", "cell": {"name": "cell 4, site 161", "atoms_with_no_defect": "Ga48 Zn24 O96", "side_Å": 12.8, "film's_density_g/cm³": 5.08}, "charge": "+2", "metals_about_the_vacant_site_in_the_perfect_film": "Ga2Zn", "atoms_within_4_Å_of_the_defect_or_described_below,_by_their_numbers_in_this_cell,_xyz_in_Å": "the vacant site: 0.00 0.00 0.00; O 80: -0.86 1.11 -0.93; Ga 42: -1.21 -0.72 -1.35; Ga 30: 0.15 1.09 2.12; O 121: 1.93 0.69 1.51; O 145: -1.16 -2.32 -0.46; O 86: -0.80 -0.43 2.67; Zn 66: 2.64 -1.03 0.52; Ga 39: -1.47 2.67 -0.02; O 78: -0.93 2.48 1.73; O 74: -0.18 -1.23 -2.91; O 132: 2.04 0.45 -2.52; O 149: 1.73 -2.83 0.65; O 111: -2.58 -0.28 -2.56; Zn 56: -1.88 1.56 -2.73; Zn 55: 2.66 2.49 0.64; O 95: 3.00 -1.76 -1.41; Ga 6: 0.67 0.24 -3.72; Ga 45: -1.57 -3.28 1.14; Ga 23: 0.18 -1.94 3.37", "about_this_form": ["The film doesn't go back once this defect is undone, so its changes include a lasting rearrangement."], "nuclei": [{"nucleus": "¹⁷O of atom 121", "is": "the most changed O within 4 Å", "neighbours_(and_how_many_O_each_metal_has)": "Ga at 1.93 Å (4 O), Ga at 2.01 Å (4 O), Zn at 2.10 Å (4 O), Zn at 2.12 Å (4 O)", "from_the_defect_Å": 2.54, "in_the_perfect_film": "Ga at 1.99 Å (5 O), Zn at 1.99 Å (4 O), Ga at 2.02 Å (5 O), Zn at 2.13 Å (4 O)", "moved_from_there_Å": 0.39, "in_the_perfect_film_in_r²SCAN": {"C_Q_MHz": 2.29, "η": 0.76}, "C_Q_MHz": {"r²SCAN": 2.4, "LAK": 2.37, "HSE06": 2.48}, "η": {"r²SCAN": 0.43, "LAK": 0.49, "HSE06": 0.39}}, {"nucleus": "⁷¹Ga of atom 30", "is": "the most changed metal within 4 Å", "neighbours": "O at 1.80, 1.85, 1.88 and 1.93 Å; nearest metal Ga at 2.76 Å", "from_the_defect_Å": 2.39, "in_the_perfect_film": "O at 1.85, 1.95, 1.95, 1.95 and 2.02 Å; nearest metal Ga at 2.97 Å", "moved_from_there_Å": 0.45, "in_the_perfect_film_in_r²SCAN": {"C_Q_MHz": 8.0, "η": 0.7}, "C_Q_MHz": {"r²SCAN": -17.0, "LAK": -17.1, "HSE06": -17.8}, "η": {"r²SCAN": 0.85, "LAK": 0.85, "HSE06": 0.84}}], "other_atoms_within_4_Å": {"columns": "the atom (and its neighbours), its distance from the defect in Å, C_Q in MHz in the perfect film in r²SCAN, the same here in r²SCAN, LAK and HSE06, and η here in r²SCAN", "rows": ["O 80 (Ga2Zn) 1.69 5.83 -6.41 -6.14 -6.60 0.64", "Ga 42 (4 O) 1.95 25.5 -21.8 -21.9 -22.8 0.55", "O 145 (Ga3) 2.63 5.77 5.97 5.60 6.15 0.83", "O 86 (Ga3) 2.82 6.37 6.22 5.88 6.36 0.13", "Zn 66 (4 O) 2.88 -21.4 -16.6 -16.8 -17.2 0.64", "Ga 39 (4 O) 3.05 18.2 -14.5 -14.4 -15.1 0.68", "O 78 (Ga2Zn) 3.16 5.73 5.78 5.45 5.95 0.53", "O 74 (Ga3) 3.17 5.25 5.05 4.80 5.17 0.25", "O 132 (Ga2Zn) 3.27 4.77 4.50 4.25 4.60 0.88", "O 149 (Ga2Zn, was Ga2) 3.38 4.45 4.07 3.89 4.12 0.11", "O 111 (Ga2Zn) 3.64 5.67 3.21 3.02 3.33 0.81", "Zn 56 (4 O) 3.67 -16.7 23.8 24.4 -24.3 0.96", "Zn 55 (4 O) 3.70 16.6 23.5 23.8 23.9 0.08", "O 95 (GaZn3) 3.75 -1.49 2.81 2.69 2.86 0.14", "Ga 6 (4 O) 3.79 -10.7 -17.9 -17.9 -18.8 0.24", "Ga 45 (4 O) 3.81 25.0 22.5 22.5 23.4 0.43", "Ga 23 (4 O) 3.89 9.9 -17.5 -17.4 -18.2 0.41"]}, "run_times": ["r²SCAN ground state, with core levels and field gradients, in VASP, 2 runs (167 to 168 atoms): 762 to 847 s each on 16 vCPUs (AMD EPYC).", "LAK ground state, with core levels and field gradients, in VASP (167 atoms): 558 s on 16 vCPUs (AMD EPYC).", "HSE06 ground state, with core levels and field gradients, in VASP (167 atoms): 3,076 s on 16 vCPUs (AMD EPYC)."]}